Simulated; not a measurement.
{"formula": "Y3IrPt2In2Sn", "space_group": "Amm2", "property": "Mössbauer parameters", "of": {"nucleus": "119Sn"}, "method": {"name": "r²SCAN", "program": "dft", "known_error": "In our tests its isomer shifts missed 27 measured ones by 0.12 mm/s on average, and its splittings were typically a quarter off, and too large for tin(II)."}, "notes": ["The parameters are for atoms at rest. Velocities are for the γ ray of 23.87 keV. The splitting has the sign of eQVzz, for the excited level's tabulated quadrupole moment Q of −132 mb (Stone, IAEA, INDC(NDS)-0833, 2021).", "The isomer shift is against CaSnO₃ or SnO₂, from the density at the nucleus by a straight line that is fitted to the measured shifts of 27 sites. How well it ranks similar crystals hasn't been tested.", "Spin–orbit coupling is left out, which can move the gradients at and beside Ir, Pt, In and Sn. In our tests it moved some heavy elements' by next to nothing, and Bi's in Bi₂Se₃ by over half."], "structure": {"cell": {"a": 3.865, "b": 13.209, "c": 7.585}, "sites": [["Y", "2a", 0, 0, 0], ["Y", "4d", 0, 0.2023, 0.3951], ["Ir", "2a", 0, 0, 0.5904], ["Pt", "4e", 0.5, 0.1661, 0.0991], ["In", "4e", 0.5, 0.1291, 0.7265], ["Sn", "2b", 0.5, 0, 0.3405]], "relaxed_in": "r²SCAN", "starting_structure": "a calculated one from the Open Quantum Materials Database"}, "values": {"sites": {"Sn": {"isomer_shift_mm_per_s": 1.64, "quadrupole_splitting_mm_per_s": 0.16, "Vzz_1e21_V_per_m2": -1.97, "asymmetry": 0.21, "Vzz_axis": "along b"}}}, "ground_state": {"method": "r²SCAN", "program": "dft", "energy_above_hull_meV_per_atom": 1, "magnetic_order": "none"}, "notes_on_the_results": {"notes": ["By Löwdin's projections, Sn's valence shell holds 1.34 s and 2.92 p electrons, of which the p orbital along the axis of Vzz holds 1.03 electrons, and the two across it 0.94 each on average. These counts move charge from anions to cations, so they compare only between sites with like neighbours, and to about 0.03 electron. In our tests an imbalance of under 0.2 electron followed the gradient poorly. In a few test crystals an s electron was worth about +3.6 mm/s of shift, and a p electron −0.4."]}, "run_times": {"this_property": ["r²SCAN single point with electric field gradients, 2 runs (9 atoms): 20 s (1,040 k-points) and 40 s (2,048 k-points) on 16 vCPUs (AMD EPYC).", "r²SCAN single point (9 atoms, 480 k-points): 57 s on 4 vCPUs (AMD EPYC).", "Together these used 20 vCPU-minutes."]}}